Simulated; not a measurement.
{"formula": "CdIn2S4", "space_group": "Fd-3m", "property": "an insulator's band gap by Slater's half-occupation idea, a semilocal stand-in for GW", "method": {"name": "the DFT-1/2 method, starting from the crystal as relaxed in r²SCAN", "program": "VASP 6.6.1; Quantum ESPRESSO 7.5 for the free atoms' tabulated potentials", "run_in": "PBEsol-1/2", "in_general": "Ferreira, Marques and Teles's method (2008) adds to PBEsol the change in an atom's potential on losing half an electron, cut off to give the widest gap. It is self-consistent, without spin–orbit coupling. Against Tran and Blaha's measured gaps (2017), ours average 0.3 eV too wide for 32 semiconductors (at worst 1.0), and too narrow for five wide-gap oxides (0.5), seven wide-gap halides (1.0), and copper(I) oxide and halides (0.9). Quantum ESPRESSO's atomic code gives that change in the potential, and VASP the levels. Our own scripts trim the change, add it to the PAW data, choose the shells and radii, and find the band edges.", "caveats": ["Its base functional and its rule for d shells were kept here partly because the alternatives overshot measured gaps further, and this crystal may have been among those compared.", "It is calculated as a normal spinel, with all the Cd on the tetrahedral sites. Real samples can be partly inverted."]}, "values": {"band_gap_in_PBEsol-1/2_in_eV": 2.6, "excess_of_the_least_direct_gap_over_the_band_gap_in_PBEsol-1/2_in_eV": 0.12}, "structure": {"origin_choice": 2, "cell": {"a": 10.918}, "sites": [["Cd", "8a", 0.125, 0.125, 0.125], ["In", "16d", 0.5, 0.5, 0.5], ["S", "32e", 0.2595, 0.2595, 0.2595]], "relaxed_in": "r²SCAN", "starting_structure": "a measured one from the Crystallography Open Database"}, "notes_on_the_results": {"notes": ["Band gap in PBEsol-1/2, by VASP, on the structure that r²SCAN gave: 2.60 eV, indirect, from a point near k = (0.61, 0.61, 0) to Γ. The least direct gap is 2.72 eV, at Γ. Here k is in the reciprocal axes of the conventional cell.", "In plain PBEsol, the valence top's projection on the atoms' orbitals is 89% S p. Half an electron was taken from S 3p.", "The radius was scanned on a coarser k-mesh, where plain PBEsol gives a gap of 1.05 eV. With S 3p's potential cut off at 1.57, 1.83 and 2.14 Å, the gap is 2.27, 2.58 and 2.41 eV, so 1.87 Å was taken, at the peak of a curve through those.", "With the correction, the projection is 87% S p at the valence top, and 41% In s, 33% S s and 25% Cd s at the conduction bottom.", "Band gap in r²SCAN itself, by our DFT code in the ground state: 1.77 eV, indirect, from a point near k = (0.6, 0.6, 0) to Γ."]}, "run_times": {"this_calculation": ["VASP, PBEsol-1/2 ground state and band-edge search, with the coarser runs that choose the correction (14 atoms, 3×3×3 k-mesh): 4.8 min on 16 vCPUs (AMD EPYC)."]}}